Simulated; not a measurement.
{"formula": "ScRh4Al3", "space_group": "P4/mmm", "property": "optical response and colour of a metal", "method": {"name": "r²SCAN", "program": "dft", "known_error": "In our tests on 21 metals, its reflectance near 633 nm missed the measured one by 4 percentage points in the median, but by 19 to 28 in copper, TiN and AuAl₂, and in an earlier test by 38 in VN."}, "notes": ["The spectrum is that of independent particles, without local fields or spin–orbit coupling. The free electrons' damping isn't calculated, but taken as 0.1 eV. The transitions between bands are smeared by 0.1 eV, and their lifetimes, which would smooth peaks and dips, are left out.", "A reflectance is a flat surface's at normal incidence, and the colour is that of its mirror reflection in daylight. They and ε are means over polarisations. The film is free-standing and has that mean ε, and the sunlight is AM1.5G. The sphere is far smaller than the wavelength, and a value for a range is a mean over photon energy.", "The lowest plasmon is taken as the first energy at which ε₁ rises through zero with an ε₂ under 2, or under 5 if that zero is sharp. The strongest peak of energy loss can lie far higher. Over 8 eV ε₁ often grazes zero, so the plasmon can be many eV wide, and another zero could have counted. Its energy hasn't been tested against measurement."], "structure": {"cell": {"a": 4.274, "c": 6.122}, "sites": [["Sc", "1a", 0, 0, 0], ["Rh", "4i", 0, 0.5, 0.2607], ["Al", "1b", 0, 0, 0.5], ["Al", "1c", 0.5, 0.5, 0], ["Al", "1d", 0.5, 0.5, 0.5]], "relaxed_in": "r²SCAN", "starting_structure": "a calculated one from the Alexandria database"}, "values": {"unscreened_plasma_energy_of_free_electrons_eV": 4.02, "least_unscreened_plasma_energy_over_polarisations_eV": 3.93, "polarisation_of_plasmon_and_onset": "none, as they are those of the mean ε", "lowest_plasmon_eV": 19.22, "interband_onset_eV": null, "reflectance_percent": {"450 nm": 43, "550 nm": 50, "633 nm": 49, "650 nm": 48}, "permittivity_at_633_nm": {"ε1": 6.0, "ε2": 18}, "interband_ε2": {"0.5 eV": 27, "0.75 eV": 22, "1 eV": 20, "1.25 eV": 22, "1.5 eV": 19, "2 eV": 18, "3 eV": 11, "5 eV": 9.4}, "colour_CIELAB": {"L*": 75, "a*": -1, "b*": 6, "C*": 6}, "sunlight_absorbed_by_an_opaque_piece_percent": 49, "daylight_through_a_10_nm_film_percent": 26, "width_of_hyperbolic_range_eV": 0.0, "absorption_of_a_small_sphere_in_water_um2_per_um3": {"400 to 700 nm": 15, "700 to 1350 nm": 6.0}, "mean_interband_ε2_from_800_to_2500_nm": 22}, "ground_state": {"method": "r²SCAN", "program": "dft", "energy_above_hull_meV_per_atom": 0, "magnetic_order": "none"}, "notes_on_the_results": {"notes": ["The free electrons' plasma energy is 4.02 eV (4.1 across c and 3.9 along c). The mean ε₁ first rises through zero at 0.90 eV, but with an ε₂ of 23 that is too damped to count as a plasmon. The lowest zero that is sharp, or has little loss, is the plasmon at 19.22 eV.", "The mean ε₂ of the transitions between bands is already over 1 at 0.3 eV, the lowest energy that is looked at, so no onset is given. A clear window, in which it stays under 1 just above the plasmon, is looked for only where the plasmon lies under 5 eV.", "At 633 nm, depending on the polarisation, it reflects 51% across c and 45% along c, a contrast of 6 points.", "The absorption of a small sphere of it in water has no strong, clear peak between 0.5 and 5 eV, but rises to 44 μm² per μm³ by 5 eV. The sphere's plasmon needs ε₁ near −3.5 and a small ε₂.", "From 0.86 eV to 1.49 eV, ε₁ is negative for one polarisation and positive for another, and that is the widest of several such stretches. But to count as hyperbolic it has to be larger in size than ε₂ in both, and no such range is 0.05 eV wide. Within that stretch it comes nearest at 1.36 eV, where ε is 8.2 + 24i across c and −2.9 + 19i along c."]}, "run_times": {"this_property": ["r²SCAN single point with independent-particle optics (8 atoms, 490 k-points, 245-point k-mesh for the optics, 107 bands, k·p interpolation between the k-points): 50 s on 4 vCPUs (AMD EPYC)."]}}